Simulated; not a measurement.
{"formula": "RaCr(AsO4)2", "space_group": "C2/m", "property": "band gap", "method": {"name": "HSE06, without phonons or spin–orbit coupling, but for the values that name the coupling", "program": "dft", "known_error": "In our tests on 44 magnetic insulators of 3d metals, HSE06 missed the measured gap, mostly an edge of absorption, by 0.7 eV on average, and was usually too wide."}, "notes": ["Whether the gap is direct is judged in the zone of the magnetic cell, which is twice as large as the crystal's primitive cell and folds its bands.", "That is with the moments along c, and is only an estimate, since a magnet's band edges may be other states in the two methods.", "The remaining notes are on the crystal's structure and ground state.", "Nearly all the compounds of Ra from which the hull is built are copies of like elements' compounds, so a missing competing phase is likelier than usual.", "r²SCAN+U can choose the wrong magnetic order, or give one to a crystal that really has none."], "structure": {"cell": {"a": 8.129, "b": 5.399, "c": 8.012, "beta": 95.72}, "sites": [["Ra", "2a", 0, 0, 0], ["Cr", "2c", 0, 0, 0.5], ["As", "4i", 0.3761, 0, 0.693], ["O", "4i", 0.2278, 0, 0.5269], ["O", "4i", 0.3179, 0, 0.8862], ["O", "8j", 0.0041, 0.2449, 0.3234]], "relaxed_in": "r²SCAN+U (U = 1 eV on Cr)", "starting_structure": "a guess, made by putting other elements into another crystal's structure, with its cell estimated from like compounds, by learned potentials and a fit to DFT's volumes"}, "values": {"band_gap_eV": 2.41, "gap_type": "indirect, but nearly direct", "least_direct_gap_eV": 2.44, "band_gap_with_spin_orbit_eV": 2.41, "sizes_of_the_largest_moments_within_atomic_spheres_μB": {"Cr": 1.7}}, "ground_state": {"method": "r²SCAN+U", "program": "dft", "energy_above_hull_meV_per_atom": 22, "band_gap_eV": 0.75, "band_gap_with_spin_orbit_eV": 0.75, "magnetic_order": "antiferromagnetic"}, "notes_on_the_results": {"notes": ["Spin–orbit coupling doesn't change the gap in r²SCAN+U on this structure, and so is taken not to change HSE06's."]}, "run_times": {"this_property": ["HSE06 single point (24 atoms, 16 k-points, spin-polarised): 1.9 min on 16 vCPUs (Intel Xeon)."]}}